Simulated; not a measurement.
{"formula": "VCr3", "space_group": "P4/mmm", "property": "magnetocrystalline anisotropy and orbital moments", "method": {"name": "r²SCAN with spin–orbit coupling, in the projected form, by second variation, summed by tetrahedra, without the spins' canting", "program": "dft", "known_error": "On 20 ferromagnetic metals in our tests, given their measured structures and orders, it had the measured easy direction for 16 and the anisotropy constant within a factor of two for 10, but another order can reverse its sign. r²SCAN has no unique form for spins that can tilt. On 60 random magnets with small cells, in the DFT code but with smearing, older PAW data and coarser k-meshes, the spin–orbit part in its multicollinear form, which we trust less, differed from the projected form's by a median of 21%, and had the other sign for 6."}, "notes": ["The anisotropy is for 0 K, and includes the dipolar energy. We haven't tested the orbital moments against measurements.", "The remaining notes are on the crystal's structure and ground state.", "r²SCAN can give a metal moments that are too large, or that the real one lacks, and can choose the wrong order."], "values": {"anisotropy_constant_MJ_per_m3": 0.1, "anisotropy_energy_meV_per_magnetic_atom": 0.008, "easy_axis": "c", "direction_is_clear_of_the_k_point_error": true, "spin_magnetisation_T": 0.13, "orbital_moments_μB": {"spins along c": {"V": -0.021, "Cr1": -0.014, "Cr2": -0.009}, "spins along a": {"V": -0.02, "Cr1": -0.013, "Cr2": -0.009}}}, "structure": {"cell": {"a": 4.182, "c": 2.936}, "sites": [["V", "1a", 0, 0, 0], ["Cr", "1c", 0.5, 0.5, 0], ["Cr", "2e", 0, 0.5, 0.5]], "relaxed_in": "r²SCAN", "starting_structure": "a calculated one from the Alexandria database"}, "ground_state": {"method": "r²SCAN", "program": "dft", "energy_above_hull_meV_per_atom": null, "magnetic_order": "ferrimagnetic"}, "notes_on_the_results": {"notes": ["In the calculated order, spins are opposed in all of the Cr1–Cr2 pairs at 2.56 Å and in all of the Cr2–V pairs at 2.56 Å. An element's sites are numbered as they come in the structure. The real crystal's pattern can be another.", "Spin–orbit coupling is added to the collinear state by second variation. In r²SCAN the spin moments within atomic spheres are V −1.35, Cr1 −2.34, Cr2 2.15 μB. The magnetic atoms are taken to be those of V, Cr1 and Cr2.", "The easy axis is c. Spins at right angles to it, along a, cost 0.0080 meV per magnetic atom more, so K = 0.100 MJ/m³, to within about 0.012 from the k-points and how they are summed.", "In meV per magnetic atom, the energy along a less that along c is made of +0.0041 from spin–orbit coupling in second variation with smearing, +0.0019 from removing the smearing and +0.0020 from the dipolar fields between the atoms (without a sample's shape). Half the change in each element's spin–orbit energy is V −0.0014, Cr +0.0055. That splits what two elements cause together equally between them, and would add up to the first part if second order were exact.", "Orbital moments are means over a site's atoms, projected on orthogonalised (Löwdin) atomic orbitals, in second variation, and positive where parallel to the atom's spin.", "The anisotropy field 2|K|/M would be 1.99 T and the hardness 2.80, but no field, magnetic hardness or energy product is given as a value where μ₀M is under 0.2 T.", "The dipolar part is summed over the spin density of the run without spin–orbit coupling. It leaves out each atom's field on itself, taking an atom to be all the points that lie nearest to it.", "In its projected form, r²SCAN sees the spin density only along the direction that is being tested, so a tilt of the spins away from that direction has no exchange field. Symmetry lets the spins cant when they lie along some of these directions. The projected form leaves out the energy of that canting, which can exceed the whole anisotropy, and reverse its sign.", "The finest k-mesh has 8,424 points. The directions' energies are summed on it by tetrahedra, which have no smearing but converge more slowly with the k-mesh. The density, the spin and orbital moments and the elements' shares have a Gaussian smearing of 0.1 eV. The PAW data and the cutoff, of 528 eV, are the defaults of the DFT code.", "The remaining notes are on the crystal's structure and ground state.", "The energy above the hull isn't given."]}, "run_times": {"this_property": ["r²SCAN single point (4 atoms, 1,053 k-points, spin-polarised): 17 s on 4 vCPUs (Intel Xeon).", "NumPy and SciPy, dipolar sum over the spin density: 2 s on 4 vCPUs (Intel Xeon).", "r²SCAN single point with force-theorem magnetic anisotropy, continued from the converged state (4 atoms, 1,053 k-points, 8,424-point k-mesh for the non-self-consistent bands, spin-polarised): 1.9 min on 4 vCPUs (Intel Xeon).", "Together these used 8.7 vCPU-minutes."]}}